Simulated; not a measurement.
{"series": "Ions by the loss of H from CHClₙBr, in the gas", "what_changes": "the number of Cl ligands, n", "about": "These values are gathered from the members' own records, and the series may have further members that aren't given here. A pair of members is compared in the methods that have both. The methods disagree on it if two put it in opposite orders, each by more than any stated margin, and it's otherwise too close to tell if one is within that margin. Signs are counted likewise. A percentage is null where the mean size is within the margin. Agreement between methods doesn't show that they're right.", "quantities": [{"quantity": "the threshold at 0 K of dissociative attachment, with the electron on what is lost, in eV", "methods_and_checks": ["A threshold is the least energy that an electron has to bring for the parts at rest, with no barrier or resonance calculated, and a negative one means that the step gives out energy. Single points in PySCF, in a triple-zeta basis with diffuse functions (quadruple zeta for CCSD(T)), on ωB97X-D3(BJ) structures, with a shared spin–orbit shift and, unless the value is vertical, zero-point energy. A member may never have been made. Each ion has the lowest form that any start reached. Other isomers weren't searched for, and may lie lower. Thresholds of attachment aren't checked against measurements."], "members": [{"member": "e⁻ + CHBr → CBr + H⁻", "note": "The methods disagree on the spin of CHBr: the triplet is lower in PBE0-D3(BJ), by up to 0.05 eV. The relaxed CHBr is taken as the singlet in every method. In the reference determinant of CCSD(T), CHBr is a mixture of spins (⟨S²⟩ is 0.43, against 0.00 for a pure singlet), which makes CCSD(T) less sure.", "ωB97M-V": 2.69, "PBE0-D3(BJ)": 2.71, "r²SCAN-D4": 2.74, "B2GP-PLYP-D3(BJ)": 2.81, "CCSD(T)": 2.65}, {"member": "e⁻ + CHClBr → CClBr + H⁻", "ωB97M-V": 2.91, "PBE0-D3(BJ)": 3.22, "r²SCAN-D4": 3.11, "B2GP-PLYP-D3(BJ)": 3.21, "CCSD(T)": 2.91}, {"member": "e⁻ + CHCl2Br → CCl2Br + H⁻", "ωB97M-V": 3.19, "PBE0-D3(BJ)": 3.17, "r²SCAN-D4": 3.02, "B2GP-PLYP-D3(BJ)": 3.35, "CCSD(T)": 3.25}], "agreement": {"margin": 0.05, "all methods": {"on_each_member's_sign": {"agree": 3, "disagree": 0}, "on_each_pair's_order": {"agree": 2, "disagree": 1}}, "PBE0-D3(BJ) against ωB97M-V": {"on_each_member's_sign": {"agree": 3, "disagree": 0}, "on_each_pair's_order": {"agree": 2, "disagree": 0, "too_close_to_tell": 1}, "mean_difference": 0.103, "mean_absolute_difference_as_percent_of_the_mean_size": 4.0, "mean_absolute_difference_in_changes_between_members_as_percent_of_their_mean_size": 66.0}, "r²SCAN-D4 against ωB97M-V": {"on_each_member's_sign": {"agree": 3, "disagree": 0}, "on_each_pair's_order": {"agree": 2, "disagree": 1}, "mean_difference": 0.0267, "mean_absolute_difference_as_percent_of_the_mean_size": 4.8, "mean_absolute_difference_in_changes_between_members_as_percent_of_their_mean_size": 74.0}, "B2GP-PLYP-D3(BJ) against ωB97M-V": {"on_each_member's_sign": {"agree": 3, "disagree": 0}, "on_each_pair's_order": {"agree": 3, "disagree": 0}, "mean_difference": 0.193, "mean_absolute_difference_as_percent_of_the_mean_size": 6.6, "mean_absolute_difference_in_changes_between_members_as_percent_of_their_mean_size": 36.0}, "CCSD(T) against ωB97M-V": {"on_each_member's_sign": {"agree": 3, "disagree": 0}, "on_each_pair's_order": {"agree": 3, "disagree": 0}, "mean_difference": 0.00667, "mean_absolute_difference_as_percent_of_the_mean_size": 1.1, "mean_absolute_difference_in_changes_between_members_as_percent_of_their_mean_size": 20.0}}}, {"quantity": "the threshold at 0 K of dissociative ionisation, in eV", "methods_and_checks": ["A threshold is the least energy that an electron has to bring for the parts at rest, with no barrier or resonance calculated, and a negative one means that the step gives out energy. Single points in PySCF, in a triple-zeta basis with diffuse functions (quadruple zeta for CCSD(T)), on ωB97X-D3(BJ) structures, with a shared spin–orbit shift and, unless the value is vertical, zero-point energy. A member may never have been made. Each ion has the lowest form that any start reached. Other isomers weren't searched for, and may lie lower. The check that follows covers only the members that are marked as within it. On 16 measured thresholds of dissociative ionisation (of halomethanes, three hydrides and three carbonyls), ωB97M-V is off by a mean of 0.25 eV (2.1%), which passes the limit of 3% that was set beforehand, as do its trends."], "members": [{"member": "e⁻ + CHBr → CBr⁺ + H + 2 e⁻", "note": "It's within the check. The methods disagree on the spin of CHBr: the triplet is lower in PBE0-D3(BJ), by up to 0.05 eV. The relaxed CHBr is taken as the singlet in every method. In the reference determinant of CCSD(T), CHBr is a mixture of spins (⟨S²⟩ is 0.43, against 0.00 for a pure singlet), which makes CCSD(T) less sure.", "ωB97M-V": 12.14, "PBE0-D3(BJ)": 12.21, "r²SCAN-D4": 12.35, "B2GP-PLYP-D3(BJ)": 12.04, "CCSD(T)": 12.0}, {"member": "e⁻ + CHClBr → CClBr⁺ + H + 2 e⁻", "ωB97M-V": 12.65, "PBE0-D3(BJ)": 12.59, "r²SCAN-D4": 12.52, "B2GP-PLYP-D3(BJ)": 12.54, "CCSD(T)": 12.66}, {"member": "e⁻ + CHCl2Br → CCl2Br⁺ + H + 2 e⁻", "note": "It's within the check.", "ωB97M-V": 11.86, "PBE0-D3(BJ)": 11.73, "r²SCAN-D4": 11.65, "B2GP-PLYP-D3(BJ)": 11.77, "CCSD(T)": 11.95}], "agreement": {"margin": 0.05, "all methods": {"on_each_member's_sign": {"agree": 3, "disagree": 0}, "on_each_pair's_order": {"agree": 2, "disagree": 0, "too_close_to_tell": 1}}, "PBE0-D3(BJ) against ωB97M-V": {"on_each_member's_sign": {"agree": 3, "disagree": 0}, "on_each_pair's_order": {"agree": 3, "disagree": 0}, "mean_difference": -0.04, "mean_absolute_difference_as_percent_of_the_mean_size": 0.7, "mean_absolute_difference_in_changes_between_members_as_percent_of_their_mean_size": 25.3}, "r²SCAN-D4 against ωB97M-V": {"on_each_member's_sign": {"agree": 3, "disagree": 0}, "on_each_pair's_order": {"agree": 3, "disagree": 0}, "mean_difference": -0.0433, "mean_absolute_difference_as_percent_of_the_mean_size": 1.5, "mean_absolute_difference_in_changes_between_members_as_percent_of_their_mean_size": 53.2}, "B2GP-PLYP-D3(BJ) against ωB97M-V": {"on_each_member's_sign": {"agree": 3, "disagree": 0}, "on_each_pair's_order": {"agree": 3, "disagree": 0}, "mean_difference": -0.1, "mean_absolute_difference_as_percent_of_the_mean_size": 0.8, "mean_absolute_difference_in_changes_between_members_as_percent_of_their_mean_size": 2.5}, "CCSD(T) against ωB97M-V": {"on_each_member's_sign": {"agree": 3, "disagree": 0}, "on_each_pair's_order": {"agree": 2, "disagree": 0, "too_close_to_tell": 1}, "mean_difference": -0.0133, "mean_absolute_difference_as_percent_of_the_mean_size": 0.7, "mean_absolute_difference_in_changes_between_members_as_percent_of_their_mean_size": 29.1}}}, {"quantity": "the threshold at 0 K of dissociative attachment, with the electron on what remains, in eV", "methods_and_checks": ["A threshold is the least energy that an electron has to bring for the parts at rest, with no barrier or resonance calculated, and a negative one means that the step gives out energy. Single points in PySCF, in a triple-zeta basis with diffuse functions (quadruple zeta for CCSD(T)), on ωB97X-D3(BJ) structures, with a shared spin–orbit shift and, unless the value is vertical, zero-point energy. A member may never have been made. Each ion has the lowest form that any start reached. Other isomers weren't searched for, and may lie lower. Thresholds of attachment aren't checked against measurements."], "members": [{"member": "e⁻ + CHBr → CBr⁻ + H", "note": "The methods disagree on the spin of CHBr: the triplet is lower in PBE0-D3(BJ), by up to 0.05 eV. The relaxed CHBr is taken as the singlet in every method. In the reference determinant of CCSD(T), CHBr is a mixture of spins (⟨S²⟩ is 0.43, against 0.00 for a pure singlet), which makes CCSD(T) less sure.", "ωB97M-V": 1.99, "PBE0-D3(BJ)": 1.74, "r²SCAN-D4": 1.79, "B2GP-PLYP-D3(BJ)": 1.86, "CCSD(T)": 1.92}, {"member": "e⁻ + CHClBr → CClBr⁻ + H", "ωB97M-V": 1.96, "PBE0-D3(BJ)": 1.94, "r²SCAN-D4": 1.84, "B2GP-PLYP-D3(BJ)": 1.92, "CCSD(T)": 1.88}, {"member": "e⁻ + CHCl2Br → CCl2Br⁻ + H", "ωB97M-V": 1.85, "PBE0-D3(BJ)": 1.81, "r²SCAN-D4": 1.66, "B2GP-PLYP-D3(BJ)": 1.81, "CCSD(T)": 1.79}], "agreement": {"margin": 0.05, "all methods": {"on_each_member's_sign": {"agree": 3, "disagree": 0}, "on_each_pair's_order": {"agree": 1, "disagree": 1, "too_close_to_tell": 1}}, "PBE0-D3(BJ) against ωB97M-V": {"on_each_member's_sign": {"agree": 3, "disagree": 0}, "on_each_pair's_order": {"agree": 1, "disagree": 1, "too_close_to_tell": 1}, "mean_difference": -0.103, "mean_absolute_difference_as_percent_of_the_mean_size": 5.3, "mean_absolute_difference_in_changes_between_members_as_percent_of_their_mean_size": 164.3}, "r²SCAN-D4 against ωB97M-V": {"on_each_member's_sign": {"agree": 3, "disagree": 0}, "on_each_pair's_order": {"agree": 2, "disagree": 0, "too_close_to_tell": 1}, "mean_difference": -0.17, "mean_absolute_difference_as_percent_of_the_mean_size": 8.8, "mean_absolute_difference_in_changes_between_members_as_percent_of_their_mean_size": 57.1}, "B2GP-PLYP-D3(BJ) against ωB97M-V": {"on_each_member's_sign": {"agree": 3, "disagree": 0}, "on_each_pair's_order": {"agree": 1, "disagree": 0, "too_close_to_tell": 2}, "mean_difference": -0.07, "mean_absolute_difference_as_percent_of_the_mean_size": 3.6, "mean_absolute_difference_in_changes_between_members_as_percent_of_their_mean_size": 64.3}, "CCSD(T) against ωB97M-V": {"on_each_member's_sign": {"agree": 3, "disagree": 0}, "on_each_pair's_order": {"agree": 2, "disagree": 0, "too_close_to_tell": 1}, "mean_difference": -0.07, "mean_absolute_difference_as_percent_of_the_mean_size": 3.6, "mean_absolute_difference_in_changes_between_members_as_percent_of_their_mean_size": 14.3}}}]}